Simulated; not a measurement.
{"formula": "Bi2O(PO4)", "space_group": "C2/c", "property": "refractive index and optical absorption", "method": {"name": "r²SCAN by independent particles, moved to HSE06's gap, without excitons, local fields, phonons or spin–orbit coupling", "program": "dft", "known_error": "In our tests on 54 crystals with direct gaps over 1.2 eV, it missed the refractive index measured below the gap by 3% on average, while Abbe numbers were about a quarter too high, and absorption near the edge was often only half the measured."}, "notes": ["Local fields, which are strong in a molecule or a molecular ion, would lower the index most along its bonds, and can halve the birefringence. If p, d or f levels of Bi form a band edge, spin–orbit coupling mixes them, which can shrink the spread between polarisations.", "The onsets share the error of HSE06's gap. In our tests on 56 compounds of Tl, Pb or Bi, HSE06 without spin–orbit coupling missed the measured gap by 0.5 eV on average, and was usually too wide.", "Coordinates of k are in the reciprocal axes of the conventional cell.", "The remaining notes are on the crystal's structure and ground state.", "The gap in r²SCAN is typically 20 to 30% too narrow, by our tests.", "With spin–orbit coupling a gap in r²SCAN is usually too narrow, so it needn't be nearer the real one than the gap without."], "caution": "Some of these results are doubtful; see the notes after them.", "structure": {"cell": {"a": 12.427, "b": 7.152, "c": 13.335, "beta": 115.28}, "sites": [["Bi", "8f", 0.0637, 0.1996, 0.4799], ["Bi", "8f", 0.1363, 0.2012, 0.8351], ["P", "8f", 0.1688, 0.3095, 0.2866], ["O", "8f", 0.0602, 0.0946, 0.9569], ["O", "8f", 0.1019, 0.3069, 0.16], ["O", "8f", 0.1414, 0.1323, 0.3393], ["O", "8f", 0.1372, 0.4731, 0.3429], ["O", "8f", 0.1959, 0.1851, 0.685]], "relaxed_in": "r²SCAN", "starting_structure": "a calculated one from the Alexandria database"}, "values": {"refractive_index_at_long_wavelengths": 2.16, "electronic_permittivity": 4.68, "refractive_index_at_589_nm": 2.41, "refractive_index_at_589_nm_by_polarisation": {"along b": 2.07, "at 24° from c": 2.18, "at 50° from a": 2.88}, "birefringence_at_long_wavelengths": 0.364, "birefringence_at_589_nm": 0.813, "abbe_number": null, "onset_of_direct_absorption_at_1_per_μm_eV": 2.39, "onset_above_band_gap_eV": 0.0, "onset_of_direct_absorption_at_10_per_μm_eV": 2.47, "direct_absorption_at_589_nm_per_μm": 0, "efficiency_of_an_ideal_solar_cell_0.5_μm_thick_by_direct_absorption_percent": 14.6}, "ground_state": {"method": "r²SCAN", "program": "dft", "energy_above_hull_meV_per_atom": 74, "magnetic_order": "none"}, "notes_on_the_results": {"notes": ["Every transition is moved up by 0.46 eV, which makes the least direct gap 2.39 eV, as in HSE06. That is also its band gap.", "The transition across r²SCAN's least direct gap, at a point near k = (0, 0.59, 0), is allowed: its Kane energy 2|p|²/m is 1.01 eV, as a mean over polarisations.", "Some polarisation reaches 1 per μm at 2.39 eV, and at 2.83 eV all of them do, a spread of 0.44 eV. The first polarisation lies at 48° from a and the last along b, 90° apart.", "Up to 9 eV, the mean ε₂, smoothed by 0.1 eV, has peaks of 2.9 at 2.7 eV and 4.6 at 6.7 eV.", "The mean index rises by 0.3448 from 656 to 486 nm, for an Abbe number of 4.1, which doesn't count, since the crystal absorbs at or near those wavelengths.", "Sunlight (AM1.5G) offers 7.7 mA/cm² above the band gap of 2.39 eV, of which a film 500 nm thick on a mirror, with no reflection at its front, absorbs 7.6. With only the radiative loss of a perfect absorber with that gap, a film's efficiency would be 14.6%.", "Spin–orbit coupling, which is left out, narrows the least direct gap by 0.23 eV, and may move the onsets by as much."]}, "run_times": {"this_property": ["HSE06 single point with band energies (32 atoms, 24 k-points, bands at 6 k-points): 46 s on 32 vCPUs (AMD EPYC).", "r²SCAN single point with independent-particle optics (32 atoms, 32 k-points, 238 bands, k·p interpolation between the k-points): 46 s on 16 vCPUs (AMD EPYC).", "r²SCAN single point with independent-particle optics (32 atoms, 32 k-points, 1 k-point for the optics, 48 empty bands): 19 s on 16 vCPUs (AMD EPYC).", "Together these used 42 vCPU-minutes."]}}